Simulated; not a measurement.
{"formula": "Fe2Zn11", "space_group": "I-43m", "property": "orbital make-up of the electronic states", "method": {"name": "r²SCAN, with Löwdin's projections of the states", "program": "our DFT code", "known_error": "In our tests on 61 crystals, our DFT code and VASP agreed within 0.05 eV on a centre and 1 point on a share nine times in ten, but another choice of orbitals often changes a share by 10 to 60% of itself, and typically moves a centre by 0.1 eV, or by 0.3 for an early metal's d and 0.7 for a metal's p."}, "notes": ["Our DFT code projects the states on free atoms' orbitals, made orthogonal by Löwdin's method, and our own script averages over energy, so counts and shares are approximate.", "A shell's centre is the mean energy of the middle 80% of its filled states, over all its element's atoms, and its marks are the means around their 10% and 90% points. Its count includes its share of the bonds, so a formally empty shell has one too.", "In our tests against measurement (in arXiv:1505.05245 and arXiv:2007.11150), r²SCAN put the d states of Zn and Cd 1.6 to 3.2 eV too high.", "Energies are from the Fermi level, and states are counted down to −12 eV, or −17 for Zn 3d. A shell may have gaps between its marks, so its centre is a mean and needn't be a level. Weight in a distant band can pull a mark far out, and the centre too.", "Densities of states are of both spins, and are converged to about 5%, except beside narrow peaks and in dips. Those at the Fermi level are averaged over about 0.1 eV, so beside a steep edge they take in its tail.", "The rest of the states lies in shells that aren't named, such as most elements' outer s, or in no orbital, as between the atoms. Most metals' empty p shells aren't projected on, so their neighbours' counts and shares take in part of that weight.", "The remaining notes are on the crystal's structure and ground state.", "r²SCAN puts the magnetic metals Cr, Fe and Co too low in energy beside many of their compounds, so one that has been made can seem unstable, most of all where that element is among its competing phases.", "r²SCAN can give a metal moments that are too large, or that the real one lacks, and can choose the wrong order."], "caution": "The crystal's structure or ground state is in some doubt; see the notes after the results.", "structure": {"cell": {"a": 8.911}, "sites": [["Fe", "8c", 0.1727, 0.1727, 0.1727], ["Zn", "8c", 0.3927, 0.3927, 0.3927], ["Zn", "12e", 0.3546, 0, 0], ["Zn", "24g", 0.1909, 0.1909, 0.456]], "relaxed_in": "r²SCAN", "starting_structure": "a guess, made by putting other elements into another crystal's structure, and relaxing or resizing it with learned potentials"}, "values": {"filled_shells": {"Fe 3d": {"electrons_per_atom": 7.1, "centre_eV": -2.12, "lower_mark_eV": -3.9, "upper_mark_eV": -0.4}, "Zn 3d": {"electrons_per_atom": 10.0, "centre_eV": -7.75, "lower_mark_eV": -8.5, "upper_mark_eV": -7.2}}, "states_at_the_fermi_level_per_eV_per_atom": 0.33, "mean_states_per_eV_per_atom_in_ranges_from_the_fermi_level": {"−1.5 to 0 eV": 0.46, "−0.3 to 0 eV": 0.38, "0 to 0.3 eV": 0.16, "0 to 1.5 eV": 0.33}, "shares_at_the_fermi_level_percent": {"Fe 3d": 60, "Zn 3d": 2, "the rest": 38}, "states_at_the_fermi_level_per_eV_per_atom_of_its_element": {"Fe 3d": 1.28, "Zn 3d": 0.007}}, "ground_state": {"method": "r²SCAN", "program": "our DFT code", "energy_above_hull_meV_per_atom": 13, "magnetic_order": "ferromagnetic", "kind_of_order_is_decided_in_this_method": false}, "notes_on_the_results": {"notes": ["Within 1.5 eV of the Fermi level the density of states, per eV and atom and averaged over about 0.1 eV, is highest (0.59) at +1.05 eV. It stays above half of that from +0.48 to +1.28 eV. Within 1.5 eV of the Fermi level it is lowest (0.11) at +0.20 eV.", "The remaining notes are on the crystal's structure and ground state.", "The magnetic order is undecided, since the lowest states are too close to rank with confidence."]}, "run_times": {"this_property": ["Our DFT code, r²SCAN single point with density of states, 2 runs (26 atoms, 11×11×11 k-mesh for the density of states, spin-polarised): 3.6 min (6×6×6 k-mesh) and 7.7 min (9×9×9 k-mesh) on 16 vCPUs (Intel Xeon)."]}}